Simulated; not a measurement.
{"formula": "HfPtAl", "space_group": "P-62m", "property": "surface energy and work function", "of": {"face": "(1 0 -1 0)", "termination": "Hf, with Pt at 0.48 Å beneath it as cut"}, "method": {"name": "r²SCAN on a slab", "program": "dft", "known_error": "In our r²SCAN tests, work functions were 0.2 eV too low on average and up to 0.7 (37 faces of 16 crystals), and five elements' mean surface energies within 21% of measurement; compounds' are untested."}, "notes": ["The surface stress is rough: in our test on one face of a metal, it went from 0.8 to 1.9 N/m with the mesh and the thickness.", "The cut breaks 14.9 Hf–Al (3.02 Å), 14.9 Hf–Hf (3.50 Å), 14.9 Hf–Pt (2.84 Å) and 7.4 Pt–Al (2.58 Å) bonds per nm², for the two new faces together.", "The slab is bare and stoichiometric. A learned potential (PET-OMat) chose its cut and starting positions, from which r²SCAN relaxed it. A reconstruction may have been missed, and no other thickness was tried.", "The values leave out spin–orbit coupling."], "structure": {"cell": {"a": 6.726, "c": 3.996}, "sites": [["Hf", "3f", 0.416, 0, 0], ["Pt", "1a", 0, 0, 0], ["Pt", "2d", "1/3", "2/3", 0.5], ["Al", "3g", 0.7523, 0, 0.5]], "relaxed_in": "r²SCAN", "starting_structure": "a calculated one from the Materials Project", "slab": {"atoms": 27, "thickness_A": 17.5, "surface_cell": {"a": 4.0, "b": 6.73, "gamma": 90.0}}}, "values": {"surface_energy_J_per_m2": 2.17, "work_function_eV": 3.88, "tensile_surface_stress_averaged_over_directions_N_per_m": 1.5, "outer_atoms_move_out_from_slab_middle_A": {"Hf": -0.25}}, "ground_state": {"method": "r²SCAN", "program": "dft", "energy_above_hull_meV_per_atom": 9, "magnetic_order": "none"}, "notes_on_the_results": {"notes": ["The remaining notes are on the crystal's structure and ground state.", "The crystal lies 9 meV per atom above another structure of this formula, one from the Materials Project in space group P-62c."]}, "run_times": {"this_property": ["The learned potential PET-OMat, first guess at the structure, which DFT may not use (9 atoms): 10 s on 4 vCPUs (AMD EPYC).", "The learned potential PET-OMat, screening and relaxations of candidate slabs, 3 runs (at most 112 atoms): from 30 s (1 face) to 4.4 min (11 faces) on 16 vCPUs (AMD EPYC), summing to 6.1 min.", "r²SCAN relaxation in a fixed cell (45 atoms, 25 k-points, cell with vacuum, 6 steps): 7 s on one H100 GPU.", "r²SCAN relaxation in a fixed cell (27 atoms, 60 k-points, cell with vacuum, 5 steps): 55 s on 16 vCPUs (AMD EPYC).", "r²SCAN single point, 3 runs: from 2.8 min (9 atoms, 1,512 k-points) to 5.5 min (9 atoms, 1,274 k-points) on 4 vCPUs, summing to 13 min.", "r²SCAN single point (27 atoms, 126 k-points, cell with vacuum): 83 s on 16 vCPUs (Intel Xeon 6975P-C).", "r²SCAN relaxation in a fixed cell (27 atoms, 36 k-points, cell with vacuum, 6 steps): 29 s on 16 vCPUs (AMD EPYC).", "r²SCAN single point (27 atoms, 81 k-points, cell with vacuum): 25 s on 16 vCPUs (AMD EPYC).", "r²SCAN single point (9 atoms, 1,377 k-points): 33 s on 4 vCPUs (AMD EPYC).", "Together these used 3.4 vCPU-hours and 7 s of an H100.", "These runs were for 3 cuts of its faces together."]}}